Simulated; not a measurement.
{"formula": "Ca2Pt3InGa4", "space_group": "P-4m2", "property": "optical response and colour of a metal", "method": {"name": "r²SCAN", "program": "dft", "known_error": "In our tests on 21 metals, its reflectance near 633 nm missed the measured one by 4 percentage points in the median, but by 19 to 28 in copper, TiN and AuAl₂, and in an earlier test by 38 in VN."}, "notes": ["The spectrum is that of independent particles, without local fields or spin–orbit coupling. The free electrons' damping isn't calculated, but taken as 0.1 eV. The transitions between bands are smeared by 0.1 eV, and their lifetimes, which would smooth peaks and dips, are left out.", "A reflectance is a flat surface's at normal incidence, and the colour is that of its mirror reflection in daylight. They and ε are means over polarisations. The film is free-standing and has that mean ε, and the sunlight is AM1.5G. The sphere is far smaller than the wavelength, and a value for a range is a mean over photon energy.", "The lowest plasmon is taken as the first energy at which ε₁ rises through zero with an ε₂ under 2, or under 5 if that zero is sharp. The strongest peak of energy loss can lie far higher. Over 8 eV ε₁ often grazes zero, so the plasmon can be many eV wide, and another zero could have counted. Its energy hasn't been tested against measurement."], "structure": {"cell": {"a": 4.231, "c": 10.932}, "sites": [["Ca", "2g", 0, 0.5, 0.2589], ["Pt", "1a", 0, 0, 0], ["Pt", "2g", 0, 0.5, 0.6269], ["In", "1b", 0.5, 0.5, 0], ["Ga", "1c", 0.5, 0.5, 0.5], ["Ga", "1d", 0, 0, 0.5], ["Ga", "2g", 0, 0.5, 0.8518]], "relaxed_in": "r²SCAN", "starting_structure": "a calculated one from the Alexandria database"}, "values": {"unscreened_plasma_energy_of_free_electrons_eV": 5.23, "least_unscreened_plasma_energy_over_polarisations_eV": 3.43, "polarisation_of_plasmon_and_onset": "across c", "lowest_plasmon_eV": 13.64, "interband_onset_eV": null, "reflectance_percent": {"450 nm": 52, "550 nm": 61, "633 nm": 68, "650 nm": 68}, "permittivity_at_633_nm": {"ε1": -11, "ε2": 13}, "interband_ε2": {"0.5 eV": 63, "0.75 eV": 43, "1 eV": 32, "1.25 eV": 25, "1.5 eV": 22, "2 eV": 12, "3 eV": 6.8, "5 eV": 6.3}, "plasmonic_quality_−ε1/ε2_at_633_nm": 0.87, "colour_CIELAB": {"L*": 83, "a*": 1, "b*": 9, "C*": 9}, "sunlight_absorbed_by_an_opaque_piece_percent": 32, "daylight_through_a_10_nm_film_percent": 36, "width_of_hyperbolic_range_eV": 0.0, "absorption_of_a_small_sphere_in_water_um2_per_um3": {"400 to 700 nm": 27, "700 to 1350 nm": 4.5}, "mean_interband_ε2_from_800_to_2500_nm": 34}, "ground_state": {"method": "r²SCAN", "program": "dft", "energy_above_hull_meV_per_atom": 51, "magnetic_order": "none"}, "notes_on_the_results": {"notes": ["The free electrons' plasma energy is 5.23 eV (5.9 across c and 3.4 along c). The plasmon is given for light polarised across c, where the crystal conducts best. That polarisation's ε₁ first rises through zero at 6.77 eV, but with an ε₂ of 4.2 that is too damped to count as a plasmon. With such a loss a zero counts only if its width is under a fifth of its energy, and this one's width is 3.33 eV. The lowest zero that is sharp, or has little loss, is the plasmon at 13.64 eV. By axis, the lowest plasmons are: none under 8 eV (a zero at 6.77 eV is too damped) across c and 3.03 eV along c.", "Up to 8 eV, the mean ε₂ of the transitions between bands has a local peak of 5.1 at 7.4 eV. For light polarised across c, the ε₂ of the transitions between bands is already over 1 at 0.3 eV, the lowest energy that is looked at, so no onset is given. A clear window, in which it stays under 1 just above the plasmon, is looked for only where the plasmon lies under 5 eV.", "At 633 nm, depending on the polarisation, it reflects 66% across c and 72% along c, a contrast of 7 points by the unrounded values.", "The absorption of a small sphere of it in water has no strong, clear peak between 0.5 and 5 eV, but rises to 74 μm² per μm³ by 5 eV. The sphere's plasmon needs ε₁ near −3.5 and a small ε₂.", "From 3.03 eV to 3.95 eV, ε₁ is negative for one polarisation and positive for another, and that is the widest of several such stretches. But to count as hyperbolic it has to be larger in size than ε₂ in both, and no such range is 0.05 eV wide. Within that stretch it comes nearest at 3.16 eV, where ε is −2.5 + 7.2i across c and 2.1 + 6.0i along c."]}, "run_times": {"this_property": ["r²SCAN single point with independent-particle optics (10 atoms, 300 k-points, 75-point k-mesh for the optics, 156 bands, k·p interpolation between the k-points): 1.7 min on 4 vCPUs (AMD EPYC)."]}}